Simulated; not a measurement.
{"series": "Core levels of the products of the adsorption of compounds of Ru on bare Rh(111)", "what_changes": "the ligands", "about": "These values are gathered from the members' own records, and the series may have further members that aren't given here. A pair of members is compared in the methods that have both. The methods disagree on it if two put it in opposite orders, each by more than any stated margin, and it's otherwise too close to tell if one is within that margin. Signs are counted likewise. A percentage is null where the mean size is within the margin. Agreement between methods doesn't show that they're right.", "quantities": [{"quantity": "Ru 3d5/2 binding energy from the Fermi level, in eV", "methods_and_checks": ["Plane-wave PAW DFT in VASP 6.6.1, as the difference of total energies with and without a core hole, corrected on a surface for the hole's periodic images. Each functional takes the same structure, which r²SCAN+rVV10 in our DFT code relaxed, mostly from a learned potential's proposal. Each element's binding energies are tied to one measured line, so the functionals' agreement on their size shows little, and it's their changes between members that test them. The runs have a frozen core, and on our test molecules r²SCAN's 2p shifts of Al, Si, P and S were on average 6 to 7% larger than all-electron PySCF's, by up to 0.6 eV, and some metals' were off by as large a share or more. A small shift whose initial- and final-state parts nearly cancel can be off by a larger one. A member with unlike atoms of an element gives the sort that its note names. Unless the quantity names an element, that atom can be of another element from one member to the next, as the one that binds comes first. Outside metals each face has its own zero, its vacuum level, so a change of binding energy between faces includes that of their potentials, and spectra wouldn't show it as it stands. Members can differ in their site and coverage, and their own records have the known errors."], "members": [{"member": "RuO4", "note": "3d5/2 of Ru in O3Ru, bonded to 3 O, and to Rh of the surface; its sort is unchecked against measurements", "r²SCAN": 281.95, "RPBE": 281.77, "PBEsol": 281.74}, {"member": "RuCp2", "note": "3d5/2 of Ru in C5H5Ru, bonded to 5 C, and to 3 Rh of the surface; its sort is unchecked against measurements", "r²SCAN": 279.69, "RPBE": 279.69, "PBEsol": 279.7}], "agreement": {"margin": 0.1, "all methods": {"on_each_member's_sign": {"agree": 2, "disagree": 0}, "on_each_pair's_order": {"agree": 1, "disagree": 0}}, "RPBE against r²SCAN": {"on_each_member's_sign": {"agree": 2, "disagree": 0}, "on_each_pair's_order": {"agree": 1, "disagree": 0}, "mean_difference": -0.09, "mean_absolute_difference_as_percent_of_the_mean_size": 0.0, "mean_absolute_difference_in_changes_between_members_as_percent_of_their_mean_size": 8.0}, "PBEsol against r²SCAN": {"on_each_member's_sign": {"agree": 2, "disagree": 0}, "on_each_pair's_order": {"agree": 1, "disagree": 0}, "mean_difference": -0.1, "mean_absolute_difference_as_percent_of_the_mean_size": 0.0, "mean_absolute_difference_in_changes_between_members_as_percent_of_their_mean_size": 9.7}}}, {"quantity": "shift of the named atom's line from the free molecule's, in eV", "methods_and_checks": ["Plane-wave PAW DFT in VASP 6.6.1, as the difference of total energies with and without a core hole, corrected on a surface for the hole's periodic images. Each functional takes the same structure, which r²SCAN+rVV10 in our DFT code relaxed, mostly from a learned potential's proposal. Each element's binding energies are tied to one measured line, so the functionals' agreement on their size shows little, and it's their changes between members that test them. The runs have a frozen core, and on our test molecules r²SCAN's 2p shifts of Al, Si, P and S were on average 6 to 7% larger than all-electron PySCF's, by up to 0.6 eV, and some metals' were off by as large a share or more. A small shift whose initial- and final-state parts nearly cancel can be off by a larger one. A member with unlike atoms of an element gives the sort that its note names. Unless the quantity names an element, that atom can be of another element from one member to the next, as the one that binds comes first. Outside metals each face has its own zero, its vacuum level, so a change of binding energy between faces includes that of their potentials, and spectra wouldn't show it as it stands. Members can differ in their site and coverage, and their own records have the known errors."], "members": [{"member": "RuO4", "note": "3d5/2 of Ru in O3Ru, bonded to 3 O, and to Rh of the surface; counted from free RuO4's Ru bonded to 4 O; its sort is unchecked against measurements", "r²SCAN": -8.56, "RPBE": -8.14, "PBEsol": -7.82}, {"member": "RuCp2", "note": "3d5/2 of Ru in C5H5Ru, bonded to 5 C, and to 3 Rh of the surface; counted from free RuCp2's Ru bonded to 10 C; its sort is unchecked against measurements", "r²SCAN": -0.94, "RPBE": -1.0, "PBEsol": -0.73}], "agreement": {"margin": 0.1, "all methods": {"on_each_member's_sign": {"agree": 2, "disagree": 0}, "on_each_pair's_order": {"agree": 1, "disagree": 0}}, "RPBE against r²SCAN": {"on_each_member's_sign": {"agree": 2, "disagree": 0}, "on_each_pair's_order": {"agree": 1, "disagree": 0}, "mean_difference": 0.18, "mean_absolute_difference_as_percent_of_the_mean_size": 5.1, "mean_absolute_difference_in_changes_between_members_as_percent_of_their_mean_size": 6.3}, "PBEsol against r²SCAN": {"on_each_member's_sign": {"agree": 2, "disagree": 0}, "on_each_pair's_order": {"agree": 1, "disagree": 0}, "mean_difference": 0.475, "mean_absolute_difference_as_percent_of_the_mean_size": 10.0, "mean_absolute_difference_in_changes_between_members_as_percent_of_their_mean_size": 7.0}}}, {"quantity": "shift from the substrate's own line, of a surface atom that the species has changed, in eV", "methods_and_checks": ["Plane-wave PAW DFT in VASP 6.6.1, as the difference of total energies with and without a core hole, corrected on a surface for the hole's periodic images. Each functional takes the same structure, which r²SCAN+rVV10 in our DFT code relaxed, mostly from a learned potential's proposal. Each element's binding energies are tied to one measured line, so the functionals' agreement on their size shows little, and it's their changes between members that test them. The runs have a frozen core, and on our test molecules r²SCAN's 2p shifts of Al, Si, P and S were on average 6 to 7% larger than all-electron PySCF's, by up to 0.6 eV, and some metals' were off by as large a share or more. A small shift whose initial- and final-state parts nearly cancel can be off by a larger one. A member with unlike atoms of an element gives the sort that its note names. Unless the quantity names an element, that atom can be of another element from one member to the next, as the one that binds comes first. Outside metals each face has its own zero, its vacuum level, so a change of binding energy between faces includes that of their potentials, and spectra wouldn't show it as it stands. Members can differ in their site and coverage, and their own records have the known errors."], "members": [{"member": "RuO4", "note": "3d5/2 of surface Rh bonded to 9 Rh, and to O of the species; its sort is unchecked against measurements", "r²SCAN": -0.03, "RPBE": -0.05, "PBEsol": -0.05}, {"member": "RuCp2", "note": "3d5/2 of surface Rh bonded to 9 Rh, and to C of the species; its sort is unchecked against measurements", "r²SCAN": -0.16, "RPBE": -0.18, "PBEsol": -0.19}], "agreement": {"margin": 0.1, "all methods": {"on_each_member's_sign": {"agree": 1, "disagree": 0, "too_close_to_tell": 1}, "on_each_pair's_order": {"agree": 1, "disagree": 0}}, "RPBE against r²SCAN": {"on_each_member's_sign": {"agree": 1, "disagree": 0, "too_close_to_tell": 1}, "on_each_pair's_order": {"agree": 1, "disagree": 0}, "mean_difference": -0.02, "mean_absolute_difference_as_percent_of_the_mean_size": null, "mean_absolute_difference_in_changes_between_members_as_percent_of_their_mean_size": 0.0}, "PBEsol against r²SCAN": {"on_each_member's_sign": {"agree": 1, "disagree": 0, "too_close_to_tell": 1}, "on_each_pair's_order": {"agree": 1, "disagree": 0}, "mean_difference": -0.025, "mean_absolute_difference_as_percent_of_the_mean_size": null, "mean_absolute_difference_in_changes_between_members_as_percent_of_their_mean_size": 7.7}}}]}